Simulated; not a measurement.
{"formula": "Na2CeUSe4", "space_group": "P2/m", "property": "electric field gradients and quadrupole couplings", "method": {"name": "r²SCAN+rVV10", "program": "dft", "known_error": "In our tests on 74 crystals, none a known magnet or with a U, 83 quadrupole couplings lay typically 10% from the measured ones, but small ones can be far off, and in four salts with nearly degenerate d orbitals Fe's Mössbauer splittings were mostly 1.6 to 3 times too large."}, "notes": ["The gradients are for atoms at rest. Vzz is the tensor's principal value of largest size. A coupling is the size of eQVzz/h, for the isotope's tabulated quadrupole moment Q (Stone, IAEA, INDC(NDS)-0833, 2021). A site's number counts its element's sites in the structure's order.", "Spin–orbit coupling is left out, which can move the gradients at and beside Ce and U. In our tests it moved some heavy elements' by next to nothing, and Bi's in Bi₂Se₃ by over half.", "The gradients are those of the magnetic state, whose order, uneven filling of the orbitals or slight distortion can give a site a gradient or an asymmetry that the structure's symmetry forbids. Where it makes a site's atoms differ, the largest is given. An NQR line leaves out the hyperfine field of that order, which would split it.", "The remaining notes are on the crystal's structure and ground state.", "r²SCAN leaves the 4f electron of trivalent Ce at the Fermi level, which can make an insulator a metal. A partly filled 4f shell has several states in r²SCAN, and a calculation can end in one that is up to 0.1 eV per atom above the lowest.", "A partly filled 5f shell has several states in r²SCAN, and a calculation can end in one that is up to 0.1 eV per atom above the lowest, with another gap and another ranking of the magnetic orders.", "The ground state's moments on uranium are the spins alone, without the orbital moments that spin–orbit coupling brings. The real moments on uranium, and their order, may be quite different, or they may vanish.", "r²SCAN puts the filled 5f levels of uranium too high and the empty ones too low, so the real gap may be much wider than r²SCAN's.", "With spin–orbit coupling a gap in r²SCAN+rVV10 is usually too narrow, so it needn't be nearer the real one than the gap without.", "r²SCAN+rVV10 can choose the wrong magnetic order, or give one to a crystal that really has none."], "caution": "Some of these results are doubtful; see the notes after them.", "structure": {"cell": {"a": 7.394, "b": 4.272, "c": 7.287, "beta": 109.74}, "sites": [["Na", "1a", 0, 0, 0], ["Na", "1e", 0.5, 0.5, 0], ["Ce", "1f", 0, 0.5, 0.5], ["U", "1g", 0.5, 0, 0.5], ["Se", "2m", 0.2497, 0, 0.7407], ["Se", "2n", 0.256, 0.5, 0.2602]], "relaxed_in": "r²SCAN+rVV10", "starting_structure": "a calculated one from the Alexandria database"}, "values": {"sites": {"Na1": {"Vzz_1e21_V_per_m2": -0.024, "asymmetry": 0.53, "Vzz_axis": "at 46° to its shortest bond (to Se)", "isotope": "23Na", "quadrupole_coupling_size_MHz": 0.061, "highest_NQR_line_MHz": 0.032}, "Na2": {"Vzz_1e21_V_per_m2": -0.015, "asymmetry": 0.5, "Vzz_axis": "along c", "isotope": "23Na", "quadrupole_coupling_size_MHz": 0.038, "highest_NQR_line_MHz": 0.02}, "Ce": {"Vzz_1e21_V_per_m2": null}, "U": {"Vzz_1e21_V_per_m2": null}, "Se1": {"Vzz_1e21_V_per_m2": 0.42, "asymmetry": 0.42}, "Se2": {"Vzz_1e21_V_per_m2": -0.56, "asymmetry": 0.82}}}, "ground_state": {"method": "r²SCAN+rVV10", "program": "dft", "energy_above_hull_meV_per_atom": 3, "magnetic_order": "antiferromagnetic"}, "notes_on_the_results": {"notes": ["In 10²¹ V/m², Vzz comes out as +2.71 (asymmetry 0.28) at Ce and +6.21 (asymmetry 0.11) at U. That isn't given as a value, since the f shell may be partly filled, and this calculation can't be relied on for which of its orbitals are filled.", "Where the asymmetry is near 1, Vzz's sign and axis say little."]}, "run_times": {"this_property": ["r²SCAN+rVV10 single point with electric field gradients (16 atoms, 105 k-points, spin-polarised): 15 min on 16 vCPUs (Intel Xeon)."]}}